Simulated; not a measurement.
{"formula": "TiNi9In2", "space_group": "P4/mmm", "property": "magnetic ground state among collinear orders", "method": {"name": "r²SCAN", "program": "dft", "known_error": "On metals of V to Ni other than oxides and halides in our tests, it told rightly whether a magnet has a net moment or is an antiferromagnet in 82 of 96, made strong magnets' net moments 14% too large on average, and gave moments to 13 of 22 that have no magnetic order. Its competing phases and elements may have used any of our builds. Put on one zero, their energies agreed within 0.13 meV per atom in nine of ten, but about one magnetic run in fifty ended in another state."}, "notes": ["The moments are spins alone, and a site's is that within a sphere whose radius is about 0.4 of its atom's shortest bond.", "A label such as Ni1 counts that element's sites, in the structure's order.", "Moments that are too large can reverse the polarisation's sign, as they do in iron.", "In our tests r²SCAN made most magnetic metals' net moments too large, a few by over half. A weak moment can be several times too large, and even a large one may not be real."], "caution": "Some of these results are doubtful; see the notes after them.", "values": {"magnetic_order": "ferromagnetic", "kind_of_order_is_decided_in_this_method": true, "net_moment_μB_per_formula_unit": 1.66, "magnetisation_T": 0.13, "site_moments_μB": {"Ti": -0.12, "Ni1": 0.2, "Ni2": 0.32, "Ni3": 0.26, "Ni4": 0.2}, "spin_polarisation_at_fermi_level_percent": -78, "list_of_orders": [{"order": "parallel spins", "energy_meV_per_magnetic_atom": 0}, {"order": "spins opposed in all of the Ni2–Ni4 pairs at 3.75 Å (0.2 μB on only 7/9 of the Ni)", "energy_meV_per_magnetic_atom": 6.7}, {"order": "no moments", "energy_meV_per_magnetic_atom": 9.2}]}, "structure": {"cell": {"a": 3.66, "c": 10.929}, "sites": [["Ti", "1a", 0, 0, 0], ["Ni", "1c", 0.5, 0.5, 0], ["Ni", "2e", 0, 0.5, 0.5], ["Ni", "2h", 0.5, 0.5, 0.3298], ["Ni", "4i", 0, 0.5, 0.1567], ["In", "2g", 0, 0, 0.3296]], "relaxed_in": "r²SCAN", "starting_structure": "a calculated one from the Alexandria database"}, "ground_state": {"method": "r²SCAN", "program": "dft", "energy_above_hull_meV_per_atom": 42}, "notes_on_the_results": {"notes": ["By their coarse meshes of k-points, the list's energies can be several meV off.", "The polarisation is averaged over about 0.1 eV, and is negative since it favours the minority spin.", "DFT often gives a metal weak moments that the real one lacks, so this one's may not be real.", "This is the lowest state found from 18 collinear starts. The list's distances and energies, per Ni, are from rougher runs with fewer k-points, on the structure relaxed from parallel spins. With the two compared states relaxed and with the full k-points, the best other state lies 7.1 meV per Ni higher."]}}